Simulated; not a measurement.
{"formula": "ScHf2Fe4Ge4", "space_group": "Immm", "property": "relaxed structure and formation energy", "method": {"name": "r²SCAN", "program": "dft", "known_error": "On magnetic metals in our tests, it missed measured formation enthalpies by 0.08 eV per atom and volumes by 2% on average. Its competing phases and elements may have used any of our builds. Put on one zero, their energies agreed within 0.13 meV per atom in nine of ten, but about one magnetic run in fifty ended in another state."}, "notes": ["A learned potential took the relaxation's first steps, and DFT finished it. No distortion of lower symmetry was looked for, except any that an order of spins or orbitals brings, so the crystal may be unstable against one.", "The values with spin–orbit coupling rest on a further run, with no atom moved and the spins started along c. All the others leave it out.", "The hull is built from a list of measured and predicted phases of these elements, in the same method. Most of those were relaxed by a learned potential and then loosely by DFT, which in a few left the potential's cell as it was.", "In our tests the cohesive energies of 22 transition metals missed by 0.4 eV per atom on average, and a compound carries its elements' errors in proportion.", "The states at the Fermi level are averaged over about 0.1 eV.", "A label such as Ge1 counts that element's sites, in the structure's order.", "Our list of phases has no other structure of this formula, so none was compared.", "r²SCAN puts the magnetic metals Cr, Fe and Co too low in energy beside many of their compounds, so one that has been made can seem unstable, most of all where that element is among its competing phases. In our tests, the formation energies of CoSb, Co₂P, Zr₂Co, HfCo₂, FeGe, FeSi and Cr₃Si lay about 0.1 to 0.2 eV per atom above measured ones, but those of Pt's alloys with Cr or Fe (CrPt₃, FePt, FePt₃ and Fe₃Pt) lay about as far below.", "r²SCAN can give a metal moments that are too large, or that the real one lacks, and can choose the wrong order."], "caution": "Some of these results are doubtful; see the notes after them.", "structure": {"cell": {"a": 3.961, "b": 6.626, "c": 12.981}, "sites": [["Sc", "2a", 0, 0, 0], ["Hf", "4j", 0.5, 0, 0.3728], ["Fe", "8l", 0, 0.3156, 0.3252], ["Ge", "4h", 0, 0.1956, 0.5], ["Ge", "4i", 0, 0, 0.221]], "relaxed_in": "r²SCAN", "before_relaxation": {"source": "a calculated one from the Open Quantum Materials Database", "space_group": "Immm", "cell": {"a": 3.875, "b": 6.705, "c": 12.923}, "sites": [["Sc", "2a", 0, 0, 0], ["Hf", "4j", 0.5, 0, 0.3721], ["Fe", "8l", 0, 0.3044, 0.3217], ["Ge", "4h", 0, 0.1969, 0.5], ["Ge", "4i", 0, 0, 0.2166]]}}, "values": {"formation_energy_eV_per_atom": -0.457, "energy_above_hull_meV_per_atom": 33, "cohesive_energy_eV_per_atom": 5.09, "band_gap_eV": 0.0, "states_at_fermi_level_per_eV_per_atom": 0.44, "unenhanced_sommerfeld_coefficient_mJ_per_K2_per_mol_of_atoms": 1.05, "density_g_per_cm3": 8.93, "volume_Å3_per_atom": 15.49, "magnetic_order": "antiferromagnetic", "kind_of_order_is_decided_in_this_method": true, "net_moment_μB_per_formula_unit": 0.0, "formation_energy_with_spin_orbit_eV_per_atom": -0.457, "band_gap_with_spin_orbit_eV": 0.0, "states_at_fermi_level_with_spin_orbit_per_eV_per_atom": 0.44, "dimensions_of_bonding": 3, "is_polar": false, "nearest_neighbours_Å": {"Fe–Ge": 2.4, "Hf–Ge": 2.79, "Sc–Ge": 2.83}, "neighbours": {"Sc": "6 Ge (4 at 2.83 and 2 at 2.87 Å), 8 Fe at 3.25 Å and 4 Hf at 3.70 Å", "Hf": "6 Ge (2 at 2.79 and 4 at 2.89 Å), 6 Fe (2 at 2.85 and 4 at 2.95 Å), 1 Hf at 3.30 Å and 2 Sc at 3.70 Å [2 more Ge at 3.53 Å]", "Fe": "4 Ge (3 at 2.40 and 1 at 2.49 Å), 3 Fe (1 at 2.44 and 2 at 2.91 Å), 3 Hf (1 at 2.85 and 2 at 2.95 Å) and 2 Sc at 3.25 Å", "Ge1": "2 Fe at 2.40 Å, 1 Ge at 2.59 Å, 2 Sc at 2.83 Å and 4 Hf at 2.89 Å", "Ge2": "6 Fe (4 at 2.40 and 2 at 2.49 Å), 2 Hf at 2.79 Å and 1 Sc at 2.87 Å"}, "shortest_distances_of_other_pairs_Å": {"Sc–Sc": 3.96}, "lowest_mixture_of_other_formulas": [{"formula": "HfFeGe", "space_group": "Pnma", "share_of_atoms": 0.545, "formation_energy_eV_per_atom": -0.557, "structure_is_from": "our own calculations"}, {"formula": "ScFe6Ge4", "space_group": "R-3m", "share_of_atoms": 0.333, "formation_energy_eV_per_atom": -0.232, "structure_is_from": "OQMD"}, {"formula": "ScGe", "space_group": "Cmcm", "share_of_atoms": 0.121, "formation_energy_eV_per_atom": -0.895, "structure_is_from": "the Materials Project"}], "energy_above_that_mixture_meV_per_atom": 33}, "notes_on_the_results": {"notes": ["The formation energy is relative to hcp Sc (ferromagnetic in r²SCAN, unlike the real metal; the moments lower that metal by about 40 meV per Sc atom), hcp Hf, ferromagnetic bcc Fe and diamond Ge.", "In its magnetic order, a distortion shifts atoms by up to 0.02 Å, which is averaged out in the structure that is given."]}, "run_times": {"relaxation_and_ground_state": ["The learned potential PET-OMat, first guess at the structure, which DFT may not use (11 atoms): 10 s on 4 vCPUs (AMD EPYC).", "r²SCAN single point, 5 runs (11 atoms): from 17 s (240 k-points, light settings) to 43 s (240 k-points, spin-polarised, light settings) on 4 vCPUs (AMD EPYC), summing to 2.5 min.", "r²SCAN single point, 21 runs (spin-polarised): from 9 s (11 atoms, 360 k-points, light settings) to 1.9 min (44 atoms, 72 k-points, light settings) on 16 vCPUs (AMD EPYC), summing to 10 min.", "r²SCAN relaxation, 4 runs (spin-polarised): from 32 s (11 atoms, 240 k-points, 8 steps) to 3.4 min (22 atoms, 120 k-points, 10 steps) on 16 vCPUs, summing to 6.3 min.", "r²SCAN single point with band energies (22 atoms, 256 k-points, bands at 241 k-points, spin-polarised): 2.2 min on 16 vCPUs (AMD EPYC).", "r²SCAN single point with density of states (22 atoms, 63 k-points, 504-point k-mesh for the density of states, spin-polarised): 63 s on 16 vCPUs (AMD EPYC).", "r²SCAN+SOC single point with density of states (22 atoms, 63 k-points, 504-point k-mesh for the density of states): 3.6 min on 16 vCPUs (AMD EPYC).", "Together these used 6.5 vCPU-hours."]}}